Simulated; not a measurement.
{"material": "A free film of monoclinic (P2₁/c) ZrO2 with (-101) faces, 8 layers of cations thick, at its crystal's own lattice, with 2 × (O replaced by 2 F) on each face of the cell", "series": ["A free film of monoclinic (P2₁/c) ZrO2 with (-101) faces, 8 layers of cations thick, at its crystal's own lattice, with both faces ended alike. What changes is the ending.", "A free film of a compound in the phase monoclinic (P2₁/c) with (-101) faces, 8 layers of cations thick, at its crystal's own lattice, with 2 × (O replaced by 2 F) on each face of the cell. What changes is the compound.", "A free film of ZrO2 with faces that come from the fluorite cube's {110}, 8 layers of cations thick, at its crystal's own lattice, with 2 × (O replaced by 2 F) on each face of the cell. What changes is the phase and its face.", "A free film of monoclinic (P2₁/c) ZrO2 with (-101) faces, 8 layers of cations thick, at its crystal's own lattice, with n × (O replaced by 2 F) on each face of the cell. What changes is the number n."], "method": "Plane-wave PAW DFT in VASP 6.6.1, with static nuclei and a 600 eV cutoff, on a neutral periodic film of Zr16O28F8 with 14 Å of vacuum and a dipole correction. It was cut from the crystal's r²SCAN+rVV10 structure (indexed on a cell of 5.130, 5.234 and 5.291 Å at 90.0°, 99.1° and 90.0°), with a face of 5.234 × 6.760 Å at 90.0°. Energies are on a 2×1 k-mesh that is shifted off Γ. Levels are on a 2×2 one with Γ, which can miss a band's edge, and so are HSE06's energies, as differences from r²SCAN+rVV10's. One-shot HSE06 is HSE06's energy and levels on r²SCAN+rVV10's orbitals, without self-consistency. There is no vibrational energy, substrate or electrode. The learned potential PET-MAD, with an electrostatic term of ours, relaxed 519 arrangements of a face on 1 cut of the crystal, with the inside held, and then 48 whole films. It also relaxed 1 start made from the forms that like films take at another thickness or strain, in a smaller cell or in a like compound. With steps from PET-MAD, r²SCAN+rVV10 relaxed 3 structures, and this is the lowest that keeps the phase. The others ended +0.01 and +0.02 eV from it. No larger cell was searched, and no other phase unless this film or a like one fell into it. Every atom was free, with no symmetry. The other functionals' values are single points on that structure and on its crystal's. By our own marks, a film keeps its phase if at most a twentieth of its middle layers' bonds break, as few are new, and as vectors they lie within 0.42 Å of the crystal's on average. A bond that moves by over 1.2 Å counts as broken.", "known_errors": ["We have no measured energy for this sort of ending.", "The crystals' ionisation energies in HSE06, one-shot or self-consistent, against 9 from photoemission on oxides and GaN: 7% off on average (our mark is 10%), and 3 are too large in size; the changes between them are 71% off (mark 50%), and 24 of 27 go the right way. This missed our marks.", "A search with twice the effort, from another seed, found a lower form, by over 0.02 J/m², in 3 of 34 films with an ending or moved ions that keep their phase. The largest gain was 0.09 J/m², or 8% of their mean surface energy.", "The records give the forms so found, but a film with no such start may have missed as much.", "In PBEsol, Quantum ESPRESSO's energies for each area differ from VASP's by 1.1% on average, in 82 of our bare films.", "On average over the 319 of our bare ZrO2 films that had both, one-shot HSE06 differs from self-consistent HSE06 by 0.2% in the energy for each area, +0.05 eV (+0.6%) in the ionisation energy and +0.12 eV (+2.4%) in the gap."], "thickness_at_the_crystal's_density_nm": 1.59, "r²SCAN+rVV10_phase": "Of the 78 bonds that its middle has as cut, it has broken 0, and it has made 0 new. As vectors they lie 0.07 Å from the crystal's. The coordination there is 6.7. So it keeps its phase.", "energies": {"about": "The film's energy over that of its crystal and the gases, for the area of its two faces, so it's their mean. The cell takes up 8 HF and gives off 4 H2O, as free molecules at 0 K.", "surface_energy_J_per_m2": {"r²SCAN+rVV10": -0.417, "r²SCAN": -0.568, "PBEsol": -0.45, "LDA": -0.493, "one-shot HSE06": -0.498}, "the_compound's_usual_phase": "monoclinic (P2₁/c)", "the_film's_energy_over_that_phase's_crystal_and_the_gases_meV_per_cation": {"r²SCAN+rVV10": -115.0, "r²SCAN": -156.7, "PBEsol": -124.3, "LDA": -136.2, "one-shot HSE06": -137.4}, "coverage": "5.65 × (O replaced by 2 F) per nm²", "energy_of_the_change_from_the_bare_film_eV": {"for": "each (O replaced by 2 F)", "r²SCAN+rVV10": -2.286, "r²SCAN": -2.245, "PBEsol": -1.978, "LDA": -2.22, "one-shot HSE06": -2.059, "methods_agree_on_the_sign": "yes"}}, "r²SCAN+rVV10_stress": {"about": "The film's stress beyond its crystal's, as the mean of its two faces. It's positive where a face would shrink, and x is along the cell's first axis.", "surface_stress_N_per_m": {"xx": -1.32, "yy": 0.7, "xy": -0.01}}, "levels_eV": {"the_top's_vacuum_over_the_bottom's": {"r²SCAN+rVV10": 0.0, "r²SCAN": 0.0, "PBEsol": 0.0, "LDA": 0.0}, "about_the_edges": "Against the vacuum beside each face. The film's own edges are its last filled and first empty levels, wherever in the film they lie. The crystal's edges are those of the bulk, placed by the mean potential at the middle layers' cations, so they leave out surface states and confinement.", "the_film's_own_edges": {"r²SCAN+rVV10": {"top": {"ionisation_energy": 8.63, "electron_affinity": 4.32}, "bottom": {"ionisation_energy": 8.63, "electron_affinity": 4.32}, "gap": 4.31}, "one-shot HSE06": {"top": {"ionisation_energy": 9.37, "electron_affinity": 3.87}, "bottom": {"ionisation_energy": 9.37, "electron_affinity": 3.87}, "gap": 5.49}}, "the_crystal's_edges": {"r²SCAN+rVV10": {"top": {"ionisation_energy": 8.55, "electron_affinity": 4.41}, "bottom": {"ionisation_energy": 8.56, "electron_affinity": 4.41}, "gap": 4.14}, "one-shot HSE06": {"top": {"ionisation_energy": 9.29, "electron_affinity": 3.97}, "bottom": {"ionisation_energy": 9.29, "electron_affinity": 3.98}, "gap": 5.31}}, "change_in_the_crystal's_ionisation_energy_from_the_bare_film_as_the_faces'_mean": {"r²SCAN+rVV10": 1.89, "one-shot HSE06": 1.88, "methods_agree_on_the_sign": "yes"}}, "r²SCAN+rVV10_structure": {"about": "Coordinations are Hoppe's effective ones, with their weighted bond lengths. An anion's charge is Bader's, with its hydrogens'. A face's anions are those down to 1.2 Å under its outer layer of cations.", "space_group_within_0.05_A": "P2_1", "its_cut_leaves_two_like_faces": true, "the_crystal": {"coordination": 6.7, "bond_A": 2.143, "bader_charge_e": 2.67, "anions": ["4 O on 3 cations at 2.10 Å, -1.31 e", "4 O on 4 cations at 2.21 Å, -1.36 e"]}, "layers_of_cations_from_the_top": {"coordination": [5.9, 7.1, 6.7, 6.8, 6.8, 6.7, 7.1, 5.9], "bond_A": [2.073, 2.158, 2.142, 2.144, 2.144, 2.142, 2.158, 2.073], "bader_charge_e": [2.71, 2.7, 2.67, 2.68, 2.68, 2.67, 2.7, 2.71]}, "spacings_between_them_A": [1.878, 2.03, 1.968, 1.958, 1.969, 2.03, 1.879], "their_changes_from_the_crystal's_percent": [-5.3, 2.4, -0.7, -1.2, -0.7, 2.4, -5.2], "each_face's_anions_and_any_foreign_ones_inside": {"top": ["1 F on 1 cation at 1.90 Å, -0.68 e", "2 F on 2 cations at 2.20 Å, -0.76 e", "3 O on 3 cations at 2.09 Å, -1.28 e"], "bottom": ["1 F on 1 cation at 1.90 Å, -0.68 e", "2 F on 2 cations at 2.20 Å, -0.76 e", "3 O on 3 cations at 2.09 Å, -1.28 e"], "inside": ["2 F on 3 cations at 2.29 Å, -0.81 e"]}, "cell_A": [[5.234, 0.0, 0.0], [0.0, 6.76, 0.0], [0.0, 0.0, 32.2]], "fractional_positions": {"F": "0.9545 0.1575 0.7825; 0.9211 0.8184 0.7418; 0.3946 0.7259 0.7142; 0.1032 0.9388 0.6741; 0.6034 0.5809 0.3258; 0.8947 0.7941 0.2858; 0.4212 0.7012 0.2582; 0.4533 0.3620 0.2175", "Zr": "0.9468 0.1326 0.7238; 0.0393 0.6002 0.7020; 0.5340 0.3596 0.6631; 0.4716 0.8740 0.6461; 0.9600 0.6139 0.5983; 0.0416 0.1317 0.5848; 0.5364 0.8732 0.5390; 0.4598 0.3876 0.5219; 0.9597 0.1316 0.4782; 0.0366 0.6460 0.4611; 0.5416 0.3876 0.4153; 0.4600 0.9054 0.4017; 0.9715 0.6454 0.3540; 0.0340 0.1598 0.3369; 0.5393 0.9193 0.2980; 0.4466 0.3869 0.2762", "O": "0.7636 0.3980 0.7171; 0.2289 0.3264 0.7072; 0.6371 0.0671 0.6858; 0.7525 0.6499 0.6566; 0.2570 0.5858 0.6463; 0.8513 0.3228 0.6229; 0.3579 0.1645 0.6228; 0.7539 0.9067 0.5971; 0.2393 0.8409 0.5878; 0.1488 0.4201 0.5610; 0.6470 0.5807 0.5605; 0.7403 0.1643 0.5353; 0.2580 0.0962 0.5263; 0.3462 0.6812 0.5003; 0.8464 0.8380 0.4998; 0.7579 0.4230 0.4738; 0.2403 0.3549 0.4648; 0.1471 0.9385 0.4395; 0.6491 0.0991 0.4390; 0.7393 0.6785 0.4123; 0.2540 0.6126 0.4030; 0.3508 0.1966 0.3772; 0.8577 0.3551 0.3772; 0.7569 0.9336 0.3537; 0.2525 0.8696 0.3435; 0.1371 0.4524 0.3142; 0.7287 0.1932 0.2929; 0.2636 0.1215 0.2830"}}, "run_times": ["a crystal's r²SCAN+rVV10 relaxation in VASP, with steps from PET-MAD (12 atoms): 274 s on 16 vCPUs (AMD EPYC).", "a search of the faces with the learned potential PET-MAD, 5 runs (48 to 52 atoms): 136 to 309 s each on 16 vCPUs (AMD EPYC, Intel Xeon).", "a film's r²SCAN+rVV10 relaxation in VASP, with steps from PET-MAD, 4 runs (48 to 52 atoms): 654 to 1,374 s each on 16 vCPUs (AMD EPYC, Intel Xeon).", "relaxations with the learned potential PET-MAD, 3 runs (48 to 52 atoms): 34 to 43 s each on 8 vCPUs (AMD EPYC).", "a film's single points in VASP, in r²SCAN+rVV10, r²SCAN, PBEsol and the LDA, with Bader's charges by critic2, 2 runs (48 to 52 atoms): 662 to 826 s each on 16 vCPUs (AMD EPYC).", "a film's one-shot HSE06 single point in VASP, after one in r²SCAN+rVV10, 2 runs (48 to 52 atoms): 820 to 1,669 s each on 16 vCPUs (AMD EPYC).", "a crystal's single points in VASP, in r²SCAN+rVV10, r²SCAN, PBEsol and the LDA, with Bader's charges by critic2 (12 atoms): 153 s on 8 vCPUs (AMD EPYC).", "a crystal's one-shot HSE06 single point in VASP, after one in r²SCAN+rVV10, 2 runs (12 atoms): 177 to 197 s each on 8 vCPUs (AMD EPYC).", "a crystal's single points in VASP, in r²SCAN+rVV10, r²SCAN, PBEsol and the LDA, with Bader's charges by critic2 (12 atoms): 179 s on 16 vCPUs (AMD EPYC).", "a film's HSE06 single point in VASP, after one in r²SCAN+rVV10 (48 atoms): 4,230 s on 32 vCPUs (Intel Xeon).", "a crystal's HSE06 single point in VASP, after one in r²SCAN+rVV10 (12 atoms): 1,122 s on 16 vCPUs (AMD EPYC).", "a molecule's r²SCAN+rVV10 relaxation in VASP, and its single points in the other functionals, 2 runs (2 to 3 atoms): 457 to 496 s each on 16 vCPUs (AMD EPYC)."]}